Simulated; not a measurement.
{"material": "amorphous Zr₇₂Ta₂₁Lu₇ oxide", "nominal_atomic_percent": {"Lu": 2.28, "O": 67.43, "Ta": 6.84, "Zr": 23.45}, "how_its_cells_were_made": "The learned potential PET-MAD-S 1.6 cooled 6 melts of about 100 atoms (starting temperature 3600 to 4200 K) at 86 to 250 K/ps, with its pressure corrected to DFT's, to 45% of their starting temperature, and then to 300 K in a few ps. VASP, in r²SCAN+rVV10 without spin, then relaxed each glass's atoms and volume at 0 K. Springs kept the hot anions from pairing. So fast a quench leaves more disorder than a real glass has, and the composition may really crystallise or unmix.", "cell": "Number 4 of 6. One cell's values scatter about the glass's.", "atoms_in_the_cell": {"Lu": 2, "O": 66, "Ta": 6, "Zr": 24}, "structure": {"method": "A learned potential's quench, last relaxed in r²SCAN+rVV10 by our DFT code.", "cubic_cell_side_angstrom": 10.746, "positions_angstrom": {"Lu": [[9.47, 3.85, 6.5], [8.37, 7.44, 0.67]], "O": [[8.33, 5.45, 10.22], [2.62, 4.5, 7.99], [1.1, 2.65, 2.83], [4.04, 6.64, 3.84], [5.32, 5.13, 2.01], [7.43, 10.1, 6.75], [8.61, 7.25, 7.22], [1.72, 10.36, 8.14], [6.92, 2.08, 6.69], [3.24, 3.92, 2.9], [9.72, 1.83, 7.18], [1.63, 2.15, 7.81], [2.33, 2.14, 10.27], [8.74, 5.73, 5.18], [3.75, 8.38, 1.83], [9.58, 7.92, 9.7], [1.01, 6.36, 4.94], [0.53, 3.14, 5.32], [1.78, 6.25, 2.49], [1.23, 9.04, 2.56], [10.01, 3.96, 8.98], [2.89, 0.5, 2.23], [2.48, 1.13, 5.57], [6.38, 5.92, 4.34], [1.64, 8.13, 10.67], [3.47, 6.02, 0.15], [10.13, 2.27, 0.14], [5.93, 7.09, 8.14], [6.02, 7.4, 0.3], [8.18, 3.5, 1.53], [1.64, 4.26, 0.56], [3.38, 9.57, 4.35], [8.85, 8.59, 4.54], [10.18, 0.8, 2.31], [5.41, 4.69, 6.47], [0.97, 5.85, 9.4], [10.73, 5.48, 7.01], [5.39, 4.71, 9.61], [10.03, 10.09, 7.38], [3.72, 10.45, 10.64], [5.97, 8.04, 5.78], [3.49, 7.25, 8.59], [5.41, 0.19, 5.22], [10.51, 0.53, 4.78], [6.37, 3.49, 3.68], [5.26, 1.24, 3.07], [2.83, 4.68, 5.35], [7.79, 4.75, 7.61], [0.88, 10.55, 0.2], [10.09, 4.41, 3.29], [4.85, 2.46, 0.44], [10.3, 6.4, 0.99], [9.12, 9.26, 1.67], [4.34, 2.32, 7.96], [6.96, 0.36, 0.71], [7.66, 6.5, 2.34], [6.24, 8.96, 3.03], [4.52, 2.55, 5.09], [7.77, 0.62, 4.03], [0.63, 8.81, 4.98], [8.42, 3.0, 4.77], [9.14, 10.56, 9.63], [7.53, 2.51, 9.38], [4.51, 10.19, 8.02], [3.01, 7.64, 6.12], [0.51, 7.77, 7.66]], "Ta": [[3.77, 0.59, 4.23], [2.44, 9.45, 1.09], [8.65, 3.57, 10.47], [4.96, 6.52, 9.73], [1.31, 6.27, 0.61], [6.58, 1.92, 4.75]], "Zr": [[10.07, 2.28, 3.79], [5.56, 7.19, 2.52], [4.56, 8.43, 7.18], [1.96, 6.34, 7.29], [10.25, 9.69, 3.5], [8.31, 0.58, 7.86], [4.7, 4.67, 4.24], [2.33, 7.79, 4.04], [3.95, 4.17, 1.02], [7.01, 9.52, 4.8], [3.02, 3.02, 6.48], [10.1, 7.36, 5.79], [6.1, 3.51, 7.99], [1.27, 3.7, 9.28], [9.63, 6.17, 8.67], [5.09, 0.72, 1.17], [0.6, 0.71, 6.63], [0.13, 9.34, 9.11], [3.24, 0.74, 8.84], [8.02, 4.84, 3.34], [6.97, 6.24, 6.32], [1.15, 1.69, 1.1], [1.36, 4.57, 3.77], [8.89, 0.27, 0.78]]}}, "density": {"method": "The volume that VASP's r²SCAN+rVV10 gave after the learned potential's quench.", "known_error": "It was 4% from the measured density (root mean square) in 45 oxide glasses and dense films.", "g_per_cm3": 6.26}, "thermal_conductivity": {"method": "Calculated by the harmonic theory of Allen and Feldman, in r²SCAN+rVV10 without spin, by our plane-wave PAW DFT code. That relaxed the cell's atoms again at its volume, to 0.003 eV/Å, and found its force constants by perturbation theory, at 500 eV and Γ. They were interpolated to 4×4×4 wavevectors, with the long-ranged forces of the Born charges. A mode's diffusivity sums its couplings to the others by the heat flux, and we gave that sum's delta function a Gaussian's standard deviation of 1.1 meV, which is four spacings of the lower half of the modes. The modes have Bose–Einstein statistics, and the structure is frozen at every temperature. Anharmonicity, the long free paths of sound waves, any electrons' heat and a film's interfaces are left out.", "known_error": "It usually reads low, and it failed its check on films. For about 55 bulk oxide glasses at room temperature, it gave a median 0.8 of the measured value, and 0.65 to 1.1 for eight in ten. About a quarter of those were measured as diffusivities, which we multiplied by our own heat capacities. For 19 oxide and nitride films the median was 0.8 too, but that range was 0.5 to 1.6, and it predicted the changes between one laboratory's films no better than assuming none. In–Zn and In–Ga–Zn oxides read 0.45 to 0.75, and no oxide of Hf or Zr could be checked. Other temperatures are nearly unchecked, and the cold values can be much lower still, as Si₃N₄'s was at 100 K.", "at_300_k_w_per_m_k": 0.912, "along_x_y_and_z_at_300_k_w_per_m_k": [0.919, 0.949, 0.868], "by_temperature_w_per_m_k": {"100 K": 0.442, "150 K": 0.621, "200 K": 0.752, "250 K": 0.845, "300 K": 0.912, "400 K": 0.995, "500 K": 1.04, "600 K": 1.07}}, "dielectric_response": {"method": "Perturbation theory in r²SCAN+rVV10 by our DFT code, on a shifted 2×2×2 mesh, with the ions' part from the harmonic modes at Γ. One soft mode can dominate that part in a cell.", "known_error": "These weren't themselves checked against measurements. In 356 oxide cells both constants were a median 2% above those of a method in VASP, whose static constant erred by about 25% against measured oxides. That one was 1.6 to 1.8 times too high for five of nine films with much La or Zr, and only 0.4 to 0.6 of the four highest measured constants, those of Nb₂O₅, SrTa₂O₆, LaLuO₃ and a bismuth borate.", "electronic_dielectric_constant": 4.58, "static_dielectric_constant": 22.6, "mean_born_charges_e": {"Lu": 4.09, "O": -2.53, "Ta": 5.7, "Zr": 5.18}}, "notes_on_the_results": {"remarks": ["2 of the 6 melts showed Bragg peaks at first, and ended amorphous only when cooled again, faster."]}, "run_times": ["r²SCAN+rVV10 relaxation, perturbation theory with a field and Allen–Feldman sums in our DFT code (98 atoms): 548 s on 16 vCPUs (AMD EPYC)."]}